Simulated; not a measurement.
{"material": "amorphous SiO₂/largely crystalline HfO₂ with an oxide layer of Pr, at 10.9×10¹⁴ cations/cm²", "family": "thinner and thicker dipole layers between amorphous silica and largely crystalline hafnia", "design": {"dopant": "Pr", "codopant": null, "share": 50, "cations": 12}, "added_cations_1e14_per_cm2": {"Pr": 10.88}, "method": "Learned potentials made this structure. NEP89 quenched the two films, and PET-MAD relaxed them, and then, with every mass set to 25 u, melted the middle of the stack at 5000 K, held it at 3200 K for 4.5 ps, cooled it to 1400 K in 9 ps and then to 100 K, and relaxed it. r²SCAN in our DFT code at 500 eV (PAW, Γ point, dipole correction) then relaxed it for up to 12 steps, towards 0.12 eV/Å. Atoms tagged 0 stayed where the potentials put them, and those tagged 2 moved as one body. The undoped stacks' and crystalline oxides' values were calculated beforehand in our DFT code, with the same PAW files. A threshold shift is the vacuum step of a blank, which is the same stack with a layer of HfO₂, less this stack's. The learned potential is poor for open 4f shells, so it melted La in place of Pr, and only the DFT relaxation tells the two apart. There Pr is trivalent, with its 4f electrons held in the core, so their levels are left out of the gap. The blank's layer has as many cations as this one. What HSE06 adds to the blank is taken from a blank with eight. No cell was tested for whether bonds still join the silica to the hafnia.", "check_against_measurements": "At this dose the method failed its check. With La, Al and Y, mean shifts from the blank were 0.37 V off, where predicting no shift gives 0.29, though the three came out in the measured order. From the stack with no layer, which wasn't the check's zero, they were 0.20 V off. The measured values were interpolated or scaled from other doses, and the other elements and quantities are unchecked at this one. No measured shift was compared for Pr.", "limits": "There is no silicon channel, gate metal or fixed charge, and the layer was put at the interface by hand. The potentials have no explicit long-range electrostatics. PET-MAD's energies favour large dipoles more than r²SCAN's do, so it probably exaggerates differences between layers. The slab's free faces can set its gap. The melt's height is fixed by an assumed volume for each oxide, which the added thickness mostly repeats.", "note": "This is one small glass. Its step scatters from glass to glass by 0.6 to 1.2 V, depending on the layer, so only the mean of many is a prediction. A state's shares are as our DFT code divides it among the atoms, and another division would give other shares.", "caution": "Some of these results are doubtful; see the notes after them.", "zero_of_the_shifts": "The blank only adds HfO₂ to HfO₂, which should shift nothing, yet its vacuum step lies 0.41 ± 0.05 V from that of the stack with no layer, for an unknown cause. So the zero of these shifts is unsure by about that much, and those from the blank were mostly more negative than the measured ones.", "threshold_shift_of_all_cells_V": {"mean": -0.858, "standard_error": 0.08, "cells": 127, "mean_from_the_stack_with_no_layer": -0.445}, "r2SCAN": {"vacuum_step_hafnia_less_silica_eV": -1.337, "slab_gap_eV": 3.558, "highest_filled_state_shares": {"Si": 0.0, "O": 0.95, "Hf": 0.01, "Pr": 0.03}, "lowest_empty_state_shares": {"Si": 0.0, "O": 0.47, "Hf": 0.33, "Pr": 0.2}, "threshold_shift_V": -0.656, "largest_force_left_eV_per_angstrom": 1.132, "dopants": {"Pr": {"effective_coordination_number": 5.53, "oxygen_bond_angstrom": 2.428, "share_of_its_oxygens_on_Si": 0.37, "share_of_its_oxygens_on_Hf": 0.67}}, "Si_O_Si_bridges": 40, "oxygens_on_one_Si": 16, "O_O_bonds": 0}, "structure_from_the_learned_potentials": {"cell_angstrom": [10.5, 10.5, 31.0], "elements": "Si Si Si O O Si O Si O O O O O Si O Si O Si O O O Si O O Si O O O O O Si Si Si O Si Si O Si O O O O Si O Si O O O O O Si Si O O O Si Si O O O Si O O Si O O O O O O O O O O Hf O Hf Hf Hf O O Hf O O O O O O Hf Hf O Hf Hf O O Hf Hf O O Hf Hf Hf O O O Hf O Hf O Hf Hf O O O O O Hf O O Hf O O O O O O O O O O Hf O O O O O Hf O O Hf O O O Hf Pr Pr Pr O O Pr Pr O Pr Pr O Pr O Pr O Pr O O O Pr O O O O O Pr O O O O", "tags": "011111111000010101011101111100100011001111100111110000000001000010010111211122221121122112212122121221212111221211121122111121211211222121222221111111111111111111111111111111", "positions_angstrom": [[6.223, 4.49, 6.532], [6.507, 4.616, 9.52], [8.335, 2.588, 10.57], [1.916, 3.563, 13.649], [6.654, 5.671, 17.344], [1.432, 5.748, 10.725], [0.961, 5.015, 9.37], [0.323, 6.626, 13.356], [0.301, 5.854, 11.898], [4.187, 0.811, 5.881], [7.568, 8.087, 5.983], [6.368, 3.982, 8.06], [7.666, 4.291, 5.784], [8.202, 5.954, 14.479], [9.73, 7.758, 7.464], [4.6, 1.365, 12.06], [4.166, 2.169, 8.075], [6.845, 0.541, 14.133], [9.373, 4.705, 7.718], [8.659, 2.118, 12.041], [3.353, 0.59, 12.796], [1.807, 0.625, 12.234], [4.89, 8.663, 6.336], [4.779, 5.326, 15.26], [8.154, 6.31, 17.357], [5.129, 5.548, 9.681], [7.464, 5.955, 9.775], [6.994, 10.055, 10.786], [3.679, 10.112, 8.175], [10.27, 10.38, 7.192], [7.42, 0.074, 9.349], [9.988, 9.17, 8.206], [6.169, 7.696, 6.792], [6.127, 0.39, 8.357], [6.094, 6.926, 9.727], [2.574, 3.358, 12.195], [9.416, 6.224, 5.434], [9.2, 7.764, 5.929], [9.583, 3.494, 10.043], [1.735, 2.13, 11.487], [7.132, 6.675, 13.526], [10.1, 8.3, 10.84], [1.079, 8.633, 10.39], [8.571, 9.499, 8.883], [10.389, 3.931, 8.731], [5.764, 7.562, 11.155], [8.209, 1.487, 9.412], [6.936, 3.488, 10.578], [2.026, 7.261, 10.543], [9.756, 5.591, 14.11], [9.216, 4.729, 6.088], [3.746, 9.859, 6.555], [6.428, 7.874, 8.415], [5.076, 3.48, 5.926], [2.205, 9.547, 6.014], [0.645, 10.102, 5.858], [0.906, 2.618, 6.189], [0.977, 9.071, 8.826], [0.717, 1.18, 5.386], [4.172, 2.966, 12.225], [3.995, 2.358, 6.455], [5.842, 6.102, 6.494], [2.51, 2.918, 6.063], [4.596, 0.791, 8.838], [4.535, 1.007, 10.458], [0.59, 2.769, 7.809], [10.373, 3.712, 5.512], [1.71, 9.876, 11.223], [10.183, 8.895, 5.163], [2.619, 4.817, 11.413], [5.975, 1.132, 12.862], [7.738, 4.419, 14.768], [9.786, 4.625, 24.014], [0.904, 3.898, 18.708], [0.709, 4.159, 20.705], [4.175, 8.273, 21.451], [1.037, 0.49, 24.308], [6.286, 8.398, 25.404], [2.782, 3.152, 25.407], [6.286, 9.872, 24.015], [2.344, 5.942, 19.806], [9.945, 0.969, 21.183], [6.285, 1.9, 23.822], [1.125, 0.49, 22.156], [4.469, 5.69, 22.205], [4.534, 1.855, 25.78], [1.036, 1.86, 25.78], [4.526, 0.552, 22.151], [6.399, 0.822, 21.034], [9.786, 3.154, 25.407], [2.787, 9.875, 24.021], [6.174, 4.044, 15.953], [6.283, 3.15, 25.406], [1.56, 8.329, 21.668], [1.036, 7.108, 25.78], [9.789, 8.402, 25.409], [8.103, 9.429, 18.855], [2.786, 1.902, 23.821], [4.603, 1.369, 19.645], [4.535, 0.488, 24.306], [4.533, 5.736, 24.3], [1.014, 9.932, 18.164], [6.289, 7.148, 23.818], [6.364, 2.834, 21.137], [8.031, 1.855, 25.778], [2.598, 7.598, 15.663], [7.644, 9.618, 13.821], [0.669, 6.03, 18.329], [8.037, 7.105, 25.773], [1.035, 5.741, 24.304], [6.066, 7.339, 21.558], [1.032, 4.302, 25.833], [3.633, 3.491, 18.077], [2.367, 2.985, 20.907], [0.441, 1.267, 19.338], [4.534, 4.296, 25.828], [2.73, 1.968, 19.107], [1.128, 5.606, 22.187], [9.792, 1.904, 23.823], [2.786, 8.4, 25.407], [2.274, 1.075, 17.361], [7.5, 0.849, 19.358], [1.372, 9.09, 16.189], [6.902, 8.956, 20.678], [8.034, 4.298, 25.829], [9.974, 5.69, 20.093], [9.788, 9.875, 24.02], [7.81, 6.172, 21.991], [8.102, 0.641, 22.11], [6.285, 4.622, 24.015], [2.772, 6.735, 21.624], [5.878, 6.12, 20.024], [4.537, 7.103, 25.773], [2.784, 7.152, 23.82], [9.796, 7.154, 23.821], [8.343, 7.406, 18.513], [8.034, 5.737, 24.302], [7.12, 3.014, 17.486], [2.782, 4.624, 24.018], [8.035, 0.486, 24.307], [4.538, 9.545, 25.832], [8.034, 9.547, 25.832], [1.038, 9.55, 25.837], [2.825, 9.906, 21.539], [2.602, 3.128, 15.896], [4.564, 6.246, 12.921], [9.895, 9.959, 14.913], [2.023, 5.958, 16.822], [8.06, 1.44, 14.767], [9.827, 7.615, 21.428], [9.83, 2.96, 13.727], [0.678, 0.645, 13.39], [5.681, 1.127, 17.474], [8.066, 8.38, 11.788], [0.742, 7.982, 18.64], [4.244, 5.852, 18.228], [4.087, 7.926, 14.249], [4.287, 3.152, 22.097], [2.467, 10.249, 19.673], [7.649, 4.56, 20.269], [9.598, 3.016, 20.91], [9.571, 10.249, 17.491], [0.189, 2.496, 15.83], [9.535, 2.479, 17.688], [4.9, 2.584, 15.739], [9.373, 5.247, 17.479], [4.098, 7.778, 16.977], [1.802, 6.618, 13.985], [9.659, 9.666, 20.292], [5.989, 8.311, 15.6], [5.769, 0.071, 15.26], [10.079, 8.041, 13.556], [6.64, 9.446, 17.546], [8.268, 6.959, 15.825]]}, "structure_after_r2SCAN": {"cell_angstrom": [10.5, 10.5, 31.0], "elements": "Si Si Si O O Si O Si O O O O O Si O Si O Si O O O Si O O Si O O O O O Si Si Si O Si Si O Si O O O O Si O Si O O O O O Si Si O O O Si Si O O O Si O O Si O O O O O O O O O O Hf O Hf Hf Hf O O Hf O O O O O O Hf Hf O Hf Hf O O Hf Hf O O Hf Hf Hf O O O Hf O Hf O Hf Hf O O O O O Hf O O Hf O O O O O O O O O O Hf O O O O O Hf O O Hf O O O Hf Pr Pr Pr O O Pr Pr O Pr Pr O Pr O Pr O Pr O O O Pr O O O O O Pr O O O O", "tags": "011111111000010101011101111100100011001111100111110000000001000010010111211122221121122112212122121221212111221211121122111121211211222121222221111111111111111111111111111111", "positions_angstrom": [[6.223, 4.49, 6.532], [6.604, 4.582, 9.513], [8.401, 2.54, 10.581], [1.821, 3.366, 13.591], [7.022, 4.758, 17.342], [1.42, 5.743, 10.628], [1.022, 4.989, 9.265], [0.142, 6.434, 13.167], [0.144, 5.878, 11.619], [4.187, 0.811, 5.881], [7.568, 8.087, 5.983], [6.368, 3.982, 8.06], [7.666, 4.291, 5.784], [8.111, 5.541, 14.205], [9.73, 7.758, 7.464], [4.61, 1.397, 12.049], [4.166, 2.169, 8.075], [6.723, 0.353, 14.124], [9.373, 4.705, 7.718], [8.725, 1.967, 12.007], [3.352, 0.679, 12.832], [1.872, 0.587, 12.094], [4.89, 8.663, 6.336], [5.158, 4.65, 15.517], [8.331, 5.658, 17.091], [5.21, 5.494, 9.789], [7.535, 5.944, 9.688], [7.009, 10.094, 10.785], [3.679, 10.112, 8.175], [10.27, 10.38, 7.192], [7.426, 0.093, 9.348], [9.988, 9.17, 8.206], [6.169, 7.696, 6.792], [6.127, 0.39, 8.357], [6.167, 6.904, 9.691], [2.52, 3.307, 12.148], [9.416, 6.224, 5.434], [9.2, 7.764, 5.929], [9.624, 3.489, 10.063], [1.811, 2.08, 11.328], [7.099, 6.366, 13.259], [10.242, 8.548, 10.995], [1.189, 8.662, 10.379], [8.571, 9.499, 8.883], [10.389, 3.931, 8.731], [5.859, 7.552, 11.106], [8.21, 1.518, 9.358], [7.013, 3.493, 10.613], [2.047, 7.232, 10.452], [9.669, 5.242, 13.798], [9.216, 4.729, 6.088], [3.746, 9.859, 6.555], [6.428, 7.874, 8.415], [5.076, 3.48, 5.926], [2.205, 9.547, 6.014], [0.645, 10.102, 5.858], [0.906, 2.618, 6.189], [0.977, 9.071, 8.826], [0.717, 1.18, 5.386], [4.17, 3.026, 12.216], [3.995, 2.358, 6.455], [5.842, 6.102, 6.494], [2.51, 2.918, 6.063], [4.596, 0.791, 8.838], [4.539, 1.04, 10.455], [0.59, 2.769, 7.809], [10.373, 3.712, 5.512], [2.03, 9.852, 11.081], [10.183, 8.895, 5.163], [2.552, 4.787, 11.401], [5.953, 1.106, 12.864], [7.724, 3.988, 14.369], [9.848, 3.777, 23.661], [0.922, 3.076, 18.365], [0.648, 3.391, 20.357], [4.23, 7.435, 21.129], [1.099, -0.358, 23.954], [6.348, 7.55, 25.051], [2.844, 2.304, 25.053], [6.348, 9.024, 23.662], [2.435, 5.161, 19.41], [10.014, 0.168, 20.913], [6.348, 1.052, 23.468], [1.205, -0.339, 21.827], [4.493, 4.806, 21.863], [4.596, 1.007, 25.426], [1.098, 1.012, 25.426], [4.59, -0.282, 21.823], [6.465, 0.144, 20.837], [9.848, 2.306, 25.053], [2.849, 9.027, 23.667], [6.52, 3.174, 15.804], [6.345, 2.302, 25.053], [1.618, 7.491, 21.287], [1.098, 6.26, 25.427], [9.851, 7.554, 25.055], [8.127, 8.704, 18.615], [2.848, 1.054, 23.468], [4.575, 0.785, 19.453], [4.598, -0.36, 23.953], [4.596, 4.888, 23.946], [1.116, 9.193, 17.874], [6.351, 6.3, 23.464], [6.416, 2.112, 20.888], [8.094, 1.007, 25.424], [2.623, 7.02, 15.41], [7.797, 9.642, 13.715], [0.868, 5.271, 17.944], [8.099, 6.257, 25.42], [1.097, 4.893, 23.95], [6.141, 6.526, 21.214], [1.094, 3.454, 25.48], [3.585, 2.81, 17.813], [2.303, 2.261, 20.644], [0.553, 0.469, 19.096], [4.596, 3.448, 25.474], [2.71, 1.312, 18.834], [1.145, 4.816, 21.819], [9.854, 1.056, 23.469], [2.849, 7.552, 25.053], [2.376, 0.398, 17.072], [7.52, 0.107, 19.14], [1.423, 8.578, 15.866], [6.993, 8.138, 20.377], [8.096, 3.45, 25.475], [10.002, 4.906, 19.644], [9.85, 9.027, 23.666], [7.869, 5.369, 21.61], [8.172, -0.177, 21.823], [6.347, 3.774, 23.661], [2.838, 5.896, 21.24], [5.844, 5.369, 19.679], [4.599, 6.255, 25.42], [2.847, 6.304, 23.466], [9.858, 6.306, 23.467], [8.5, 6.736, 18.267], [8.097, 4.889, 23.948], [7.218, 2.282, 17.548], [2.845, 3.776, 23.664], [8.098, -0.362, 23.953], [4.6, 8.697, 25.478], [8.096, 8.699, 25.479], [1.1, 8.702, 25.483], [2.888, 9.053, 21.186], [2.741, 2.348, 15.672], [4.838, 5.795, 12.447], [10.06, 9.726, 14.785], [2.199, 5.259, 16.427], [7.618, 1.462, 14.976], [9.864, 6.76, 21.051], [9.831, 2.732, 13.776], [0.673, 0.49, 13.148], [5.683, 0.433, 17.362], [8.125, 8.394, 11.759], [0.875, 7.228, 18.207], [4.422, 5.149, 17.727], [4.115, 7.176, 14.0], [4.259, 2.333, 21.751], [2.587, 9.455, 19.329], [7.577, 3.773, 19.757], [9.572, 2.196, 20.487], [9.629, 9.622, 17.247], [0.138, 1.618, 15.612], [9.57, 1.61, 17.593], [5.014, 1.926, 15.632], [9.644, 4.734, 16.907], [4.148, 7.256, 16.712], [1.594, 6.389, 13.774], [9.732, 8.885, 20.012], [5.98, 7.795, 15.318], [5.63, -0.483, 15.021], [9.796, 7.751, 13.523], [6.7, 8.808, 17.278], [8.08, 6.404, 15.624]]}, "notes_on_the_results": {"known_limit": "Where our DFT code holds a lanthanide's 4f shell in the core, it uses pslibrary's PAW files with an added f projector. That projector was set by agreement with VASP, so a repeat in VASP isn't wholly independent. "}, "run_times": ["melt and quench of 2 cells with the learned potential PET-MAD, 64 runs (174 atoms): 2,315 to 6,805 s each on 4 vCPUs (AMD EPYC, Intel Xeon).", "r²SCAN relaxation in our DFT code, 128 runs (174 atoms): 188 to 1,014 s each on 16 vCPUs (AMD EPYC, Intel Xeon).", "HSE06 single point in our DFT code, 4 runs (174 atoms): 614 to 946 s each on 16 vCPUs (AMD EPYC, Intel Xeon)."]}